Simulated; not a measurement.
{"film": "amorphous InGaZnO₄", "defect": "one added H", "method": "Plane-wave PAW DFT in VASP 6.6.1, with the potentials In_d, Ga_d_GW, Zn, O and H, at 450 eV, in a periodic amorphous cell of about 72 metal atoms, made self-consistent at the one k-point (¼, ¼, ¼). Each run begins with a rough one in PBEsol, which in a charged cell gives a BRMIX warning, as it starts from neutral atoms. Every run is a single point at a structure that r²SCAN relaxed in our DFT code, in a cell that a learned potential had quenched. A defect's structure is a minimum from a search about one site. It needn't be the lowest there, nor its charge the stable one. The cell has one defect for about 100 O, and a uniform background cancels any charge. Its O are matched to the perfect film's by the least movement, which also names any vacant site, and a distance from the defect is from the nearest of that site and its H. r²SCAN and LAK are meta-GGAs, and HSE06 is a screened hybrid. A quadrupole coupling, as NMR sees it, is C_Q = eQV_zz/h, where V_zz is the largest principal value in size of the electric field gradient at the nucleus, with the atoms at rest and no spin. η is that tensor's asymmetry, from 0 to 1, and near 1 the sign of C_Q means little. Q is 2.85783 for ²H, −25.58 for ¹⁷O, 772 for ¹¹⁵In, 107 for ⁷¹Ga and 122 for ⁶⁷Zn, in mb (Pyykkö, Mol. Phys. 116, 1328, 2018), the last good to 8%. The cores are frozen, so their polarisation is left out. The atoms described are any H, any hydroxyl's O, the nearest metal to any H on metal and, where electrons are trapped, the nearby metal or pair of metals whose spheres gain most s electrons in r²SCAN. Beside an H, those must also match the metals that hold the electrons in our DFT code. If that leaves no O or no metal, the most changed one is added, which is that within 4 Å whose 1s level the defect moves most, up or down. In, Ga and Zn count as bonded to O within 2.65, 2.35 and 2.5 Å, and to H within 2.45, 2.2 and 2.25, and H to O within 1.3.", "film's_making": "The film is modelled by 8 cubic, periodic and stoichiometric cells of 168 atoms, with no surface and no hydrogen of their own. A learned potential cooled each from a melt, at 10 K/ps from 1,900 to 700 K, at no pressure. r²SCAN relaxed the cells to zero pressure, though a cube keeps a shear stress of about 1 GPa, and aged them: it put a vacancy (neutral, and +2) or a proton at each O, or a hydride beside each metal atom, relaxed, undid that and relaxed again, and kept any form that was over 0.04 eV lower with no O–O or metal–metal bond. A wider search can still find lower ones. A sputtered or ALD film isn't made so, and its structure may differ.", "known_errors": "Against PySCF's r²SCAN with all electrons in 11 small molecules, the gradients at In, Ga and Zn were on average 10 to 12% too small with the usual potentials, and 2 to 4% with semicore ones, which free the next s and p shells. With either they were about 4% too small at O, and 3% too large at H. In four cells of amorphous InGaZnO₄, semicore potentials raised In's by 10%, Ga's by 9% and Zn's by 4%. No value here is corrected for that. In five defects' cells with the usual potentials, a cutoff of 600 eV or four k-points moved an element's in r²SCAN by under 1% on average. No larger cell was tried, and no second code has repeated a film.", "lab_check": "Against seven measured couplings of Zn, Ga and O in crystalline oxides and hydroxides, r²SCAN's median miss was 20%, which misses our bar of 15%, LAK's 20% and HSE06's 18%. r²SCAN's were 20 to 26% too small at three Ga, 43% at the one Zn, and up to 17% too large at three O. With semicore potentials, which we tried afterwards, its median miss was 18%. We found none at In or H, or in a film.", "series": "Quadrupole couplings: added H atoms in amorphous InGaZnO₄", "cell": {"name": "cell 8, site 101, from a later search", "atoms_with_no_defect": "In24 Ga24 Zn24 O96", "side_Å": 12.92, "film's_density_g/cm³": 5.84}, "charge": "+1", "hydrogen_is": "a hydroxyl", "atoms_within_4_Å_of_the_defect_or_described_below,_by_their_numbers_in_this_cell,_xyz_in_Å": "H 168: 0.00 0.00 0.00; O 80: -0.84 -0.07 -0.48; O 147: 0.65 -2.45 -0.32; Ga 40: -2.40 -0.08 1.11; O 143: -0.34 2.60 0.50; In 20: -1.43 1.96 -1.16; O 101: -1.20 0.40 2.38; In 22: -1.18 -2.10 -1.28; Ga 28: 2.22 -1.79 -1.03; O 150: 1.70 -0.94 2.51; O 125: 1.29 -1.29 -2.62; O 78: 0.23 1.74 -2.72; O 162: 3.21 -0.41 -0.25; O 119: -2.76 -1.78 0.38; O 74: -3.13 1.13 -0.14; Zn 59: -0.67 2.31 2.41; Ga 46: 3.14 -0.28 1.61; In 21: 1.26 -2.86 1.70; Ga 32: 1.05 0.26 -3.49; Ga 34: 1.10 3.56 -0.01; O 114: 2.48 2.68 -0.88; O 100: -2.57 -1.23 -2.57; Zn 69: -0.83 -1.08 3.64; O 115: -0.64 -2.88 2.65", "about_this_form": ["The perfect film here is a lower form of the cell, to which the search for this defect led.", "The film doesn't go back once this defect is undone, so its changes include a lasting rearrangement."], "nuclei": [{"nucleus": "²H of atom 168", "is": "a hydroxyl's H", "neighbours_(and_how_many_O_each_metal_has)": "nearest O at 0.965 and 2.56 Å; its O has In at 2.21 Å (6 O), In at 2.22 Å (6 O), Ga at 2.23 Å (5 O)", "C_Q_MHz": {"r²SCAN": 0.306, "LAK": 0.307, "HSE06": 0.308}, "η": {"r²SCAN": 0.03, "LAK": 0.03, "HSE06": 0.03}}, {"nucleus": "¹⁷O of atom 80", "is": "a hydroxyl's O", "neighbours_(and_how_many_O_each_metal_has)": "In at 2.21 Å (6 O), In at 2.22 Å (6 O), Ga at 2.23 Å (5 O); H at 0.965 Å", "from_the_defect_Å": 0.96, "in_the_perfect_film": "Ga at 1.86 Å (4 O), In at 2.06 Å (5 O), In at 2.21 Å (6 O)", "moved_from_there_Å": 0.25, "in_the_perfect_film_in_r²SCAN": {"C_Q_MHz": 5.51, "η": 0.1}, "C_Q_MHz": {"r²SCAN": -6.68, "LAK": -6.98, "HSE06": -6.62}, "η": {"r²SCAN": 0.33, "LAK": 0.27, "HSE06": 0.38}}, {"nucleus": "⁷¹Ga of atom 32", "is": "the most changed metal within 4 Å", "neighbours": "O at 1.80, 1.82, 1.86 and 1.89 Å; nearest metal Zn at 2.90 Å", "from_the_defect_Å": 3.65, "in_the_perfect_film": "O at 1.82, 1.83, 1.86 and 1.86 Å; nearest metal Zn at 2.97 Å", "moved_from_there_Å": 0.08, "in_the_perfect_film_in_r²SCAN": {"C_Q_MHz": 11.3, "η": 0.39}, "C_Q_MHz": {"r²SCAN": 13.6, "LAK": 13.6, "HSE06": 14.3}, "η": {"r²SCAN": 0.84, "LAK": 0.85, "HSE06": 0.82}}], "other_atoms_within_4_Å": {"columns": "the atom (and its neighbours), its distance from the defect in Å, C_Q in MHz in the perfect film in r²SCAN, the same here in r²SCAN, LAK and HSE06, and η here in r²SCAN", "rows": ["O 147 (In2Ga) 2.56 4.02 4.24 3.91 4.49 0.77", "Ga 40 (5 O, was 4 O) 2.65 -15.0 -24.4 -24.6 -25.5 0.50", "O 143 (InGaZn) 2.67 5.54 5.38 4.93 5.60 0.06", "In 20 (6 O) 2.69 -245 -248 -247 -262 0.25", "O 101 (GaZn2) 2.70 6.00 6.25 5.86 6.39 0.22", "In 22 (6 O, was 5 O) 2.73 435 -281 -280 -297 0.81", "Ga 28 (5 O) 3.03 -19.3 13.9 14.0 14.5 0.90", "O 150 (InGaZn) 3.17 4.47 4.07 3.75 4.20 0.19", "O 125 (Ga2Zn, was InGa2Zn) 3.20 -1.59 3.51 3.28 3.66 0.59", "O 78 (In2GaZn) 3.23 2.59 -2.72 -2.56 -2.85 0.80", "O 162 (InGa2) 3.24 6.07 5.92 5.58 6.05 0.46", "O 119 (In2Ga2, was InGa2) 3.31 5.45 -2.66 -2.61 -2.64 0.31", "O 74 (In3Ga, was In2Ga) 3.33 4.22 3.58 3.30 3.81 0.25", "Zn 59 (4 O) 3.40 25.9 27.2 27.9 27.7 0.30", "Ga 46 (4 O) 3.54 -8.9 -9.0 -9.0 -9.4 0.81", "In 21 (6 O) 3.56 129 80 79 86 0.71", "Ga 34 (4 O) 3.73 21.7 20.7 20.7 21.5 0.36", "O 114 (Ga2Zn) 3.76 4.41 4.49 4.20 4.59 0.59", "O 100 (In2Ga) 3.84 4.80 5.14 4.71 5.44 0.14", "Zn 69 (5 O) 3.89 16.8 20.5 21.2 20.8 0.50", "O 115 (In3Zn) 3.96 -2.59 -2.39 2.30 -2.50 0.99"]}, "run_times": ["r²SCAN ground state, with core levels and field gradients, in VASP, 2 runs (168 to 169 atoms): 638 to 676 s each on 16 vCPUs (AMD EPYC).", "LAK ground state, with core levels and field gradients, in VASP (169 atoms): 559 s on 16 vCPUs (AMD EPYC).", "HSE06 ground state, with core levels and field gradients, in VASP (169 atoms): 3,184 s on 16 vCPUs (Intel Xeon)."]}